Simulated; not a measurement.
{"formula": "NiVSe3", "space_group": "Ama2", "property": "plasma frequency and Fermi velocity", "method": {"name": "r²SCAN+rVV10", "program": "The DFT code and BoltzTraP2 26.3.1", "known_error": "In our tests on 28 metals, its plasma frequencies missed the measured ones by 13% in the median and were mostly too high, most of all in the magnets Fe and FeSn, at 1.7 and 2.6 times the measured."}, "notes": ["BoltzTraP2 interpolated the bands from 730 irreducible k-points. The sums over the Fermi surface are at 300 K, without spin–orbit coupling. The plasma frequency is Drude's, unscreened. All electrons are taken to have one mean free path λ, which isn't calculated. Correlations that make electrons heavier are left out.", "These are the figures of the magnetic order that is given, and can change much with that order.", "The remaining notes are on the crystal's structure and ground state.", "Without a U, r²SCAN+rVV10 can turn an insulating sulfide or selenide with moments into a metal, as r²SCAN did GaV₄S₈ in our tests, though most such metals had no gap in HSE06 either.", "r²SCAN+rVV10 can give a metal moments that are too large, or that the real one lacks, and can choose the wrong order."], "values": {"plasma_frequency_eV": 2.1, "rms_fermi_velocity_1e5_m_per_s": 2.36, "resistivity_times_mean_free_path_1e-16_ohm_m2": 28.6, "lowest_plasma_frequency_eV": 1.0, "highest_plasma_frequency_eV": 2.8, "resistivity_times_mean_free_path_along_best_axis_1e-16_ohm_m2": 17.4, "resistivity_times_mean_free_path_along_worst_axis_1e-16_ohm_m2": 92.9}, "structure": {"cell": {"a": 3.427, "b": 21.044, "c": 5.819}, "sites": [["Ni", "4b", 0.25, 0.1315, 0], ["V", "4b", 0.25, 0.3327, 0.152], ["Se", "4b", 0.25, 0.1231, 0.3912], ["Se", "4b", 0.25, 0.2321, 0.8556], ["Se", "4b", 0.25, 0.4294, 0.3738]], "relaxed_in": "r²SCAN+rVV10", "starting_structure": "a calculated one from the Alexandria database"}, "ground_state": {"method": "r²SCAN+rVV10", "program": "dft", "energy_above_hull_meV_per_atom": 154, "magnetic_order": "antiferromagnetic"}, "notes_on_the_results": {"notes": ["The plasma frequency is 2.80 eV along a, 2.10 along c and 1.00 along b, with a root mean square of 2.10. On their own k-mesh, these sums have 0.63 states per eV and atom at the Fermi level.", "The resistivity times λ is 17.4 × 10⁻¹⁶ Ω m² along a, 27.3 along c and 92.9 along b, with a harmonic mean of 28.6."]}, "run_times": {"this_property": ["r²SCAN+rVV10 single point with band energies, 6 runs (10 atoms, 432 k-points, spin-polarised): from 47 s (bands at 365 k-points) to 1.8 min (bands at 320 k-points) on 16 vCPUs, summing to 7.6 min.", "BoltzTraP2, band interpolation and Boltzmann transport, 3 runs (10 atoms): from 5 s (12 bands, 112 irreducible k-points) to 8 s (14 bands, 730 irreducible k-points) on 4 vCPUs (AMD EPYC), summing to 18 s.", "Together these used 2.1 vCPU-hours."]}}